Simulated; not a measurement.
{"formula": "Ti3Cr3Si5", "space_group": "C2/m", "property": "altermagnetism and spin splitting", "method": {"name": "r²SCAN", "program": "dft", "known_error": "Its classing of a given order agreed with a second analysis for all 137 antiferromagnets in our tests, so it is as sure as the calculated order and structure."}, "notes": ["The remaining notes are on the crystal's structure and ground state.", "r²SCAN puts the magnetic metals Cr, Fe and Co too low in energy beside many of their compounds, so one that has been made can seem unstable, most of all where that element is among its competing phases.", "r²SCAN can give a metal moments that are too large, or that the real one lacks, and can choose the wrong order."], "caution": "The crystal's structure or ground state is in some doubt; see the notes after the results.", "values": {"is_altermagnet": false, "largest_spin_moment_within_a_sphere_μB": 1.33, "best_other_order_less_best_altermagnet_meV_per_magnetic_atom": -14}, "structure": {"cell": {"a": 17.57, "b": 4.836, "c": 7.559, "beta": 115.09}, "sites": [["Ti", "4i", 0.0661, 0, 0.8117], ["Ti", "4i", 0.1413, 0, 0.249], ["Ti", "4i", 0.3577, 0, 0.9741], ["Cr", "4i", 0.4382, 0, 0.6836], ["Cr", "8j", 0.1908, 0.2472, 0.6898], ["Si", "4g", 0, 0.2564, 0], ["Si", "4i", 0.0662, 0, 0.477], ["Si", "4i", 0.2177, 0, 0.0127], ["Si", "4i", 0.2884, 0, 0.5828], ["Si", "4i", 0.4355, 0, 0.3564]], "relaxed_in": "r²SCAN", "starting_structure": "a calculated one from the Alexandria database"}, "ground_state": {"method": "r²SCAN", "program": "dft", "energy_above_hull_meV_per_atom": 19, "magnetic_order": "antiferromagnetic", "kind_of_order_is_decided_in_this_method": false}, "notes_on_the_results": {"notes": ["In the calculated order, spins are opposed in all of the Cr2–Cr2 pairs at 2.39 Å and in all at 2.44 Å. An element's sites are numbered as they come in the structure. The real crystal's pattern can be another.", "It isn't an altermagnet, since an inversion takes one spin's atoms to the other's, which makes the two spins' bands the same at every k-point. Of the orders that were searched, the best altermagnet lies 14 meV per Cr higher. That compares the best order of each sort on the structure and k-points of the search's rougher runs, and so leaves out what each gains by relaxing.", "The remaining notes are on the crystal's structure and ground state.", "The magnetic order is undecided, since the lowest states are too close to rank with confidence.", "In its magnetic order, a distortion shifts atoms by up to 0.01 Å, which is averaged out in the structure that is given."]}}